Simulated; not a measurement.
{"formula": "WS2", "space_group": "P6_3/mmc", "property": "a dopant's or impurity's charge states, levels and formation energy", "of": {"defect": "Sr on W's site"}, "series": ["Guests on W's site in WS2 (P6_3/mmc)", "Sr on W's site in different crystals"], "results": {"r²SCAN+rVV10": {"method": {"name": "r²SCAN+rVV10 supercell at one k-point, searched from several starting structures in PBEsol, corrected for its size, and set against HSE06's band edges, with the energies of the states that are stable or nearly so from a larger supercell of 114 atoms at four k-points", "program": "VASP 6.6.1 for the supercells and the alignment of the band edges, and our DFT code for the host's permittivities, gap in HSE06 and competing phases, with our own scripts for the search, the relaxations and the size correction", "known_error": "As it's run here, against 16 measured levels of s and p elements on a site (12 in Si or Ge), this method was 0.09 eV off on average, or 7% of the gap (34% at worst), where guessing mid-gap is 31% off. That passed our mark. It gave no value for 2 more. The tests of the method as it's run here weren't blind: the calculation, and our rules for which values count, were refined after results on those cases had been seen, though nothing was fitted to them. Formation energies were checked only for 8 interstitial 3d metals in Si, and were 0.43 eV (16%) from measured ones on average, and mostly too low.", "formation_energies": "They are VASP's, all lowered by 0.02 eV, which is our DFT code's difference from it on single points at a charge of −2, each with its own elements. That is because VASP's PAW files here are lighter."}, "values": {"host_band_gap_in_HSE06_eV": 1.58, "stable_charges": [0, -1, -2], "further_charges_may_be_stable": true, "transition_levels": [{"charges": "0/-1", "above_valence_band_eV": 0.13, "below_conduction_band_eV": 1.45}, {"charges": "-1/-2", "above_valence_band_eV": 0.7, "below_conduction_band_eV": 0.88}], "formation_energy_with_fermi_level_at_valence_band_top_eV": {"0": 6.3, "-1": 6.44, "-2": 7.13}, "formation_energy_with_fermi_level_in_mid_gap_eV": 5.55, "growth_for_these_energies": {"favours_the_defect": "most", "chemical_potentials_from_elements_at_0_K_eV": {"Sr": -4.94, "W": -2.74}, "in_equilibrium_with": ["elemental S", "solid SrS from the Materials Project"]}, "unpaired_electrons": {"0": 0, "-1": 1, "-2": null}, "capture_of_a_carrier": {"check_of_the_relaxation_energy": {"method": "r²SCAN+rVV10 in VASP, on its own structures, corrected for each cell's size", "in_the_first_supercell_at_one_k_point_eV": 0.06, "in_114_atoms_with_four_k_points_eV": 0.02}, "charge_before": -1, "captures": "electron", "zero_phonon_line_eV": 0.88, "relaxation_energy_eV": 0.06, "mean_phonon_energy_meV": null, "huang_rhys_factor": null, "classical_barrier_to_nonradiative_capture_eV": null, "emission_peak_if_radiative_eV": 0.82, "emission_width_at_300_K_eV": 0.13}}, "bader_charges": {"method": "Bader's partition of r²SCAN+rVV10's density in our DFT code, on VASP's structures and spins, in units of e. They are usually much smaller than formal charges.", "by_the_cell's_charge": {"0": {"guest": 1.29, "atom_that_it_replaces": 1.46, "nearest_neighbours": [{"element": "S", "count": 6, "mean_charge": -0.76, "in_the_perfect_crystal": -0.73}]}, "−1": {"guest": 1.27, "atom_that_it_replaces": 1.46, "nearest_neighbours": [{"element": "S", "count": 6, "mean_charge": -0.8, "in_the_perfect_crystal": -0.73}]}, "−2": {"guest": 1.25, "atom_that_it_replaces": 1.46, "nearest_neighbours": [{"element": "W", "count": 2, "mean_charge": 1.44, "in_the_perfect_crystal": 1.46}, {"element": "S", "count": 6, "mean_charge": -0.83, "in_the_perfect_crystal": -0.73}]}, "−3": {"guest": 1.23, "atom_that_it_replaces": 1.46, "nearest_neighbours": [{"element": "S", "count": 6, "mean_charge": -0.87, "in_the_perfect_crystal": -0.73}]}}}, "second_code": {"method": "Our DFT code repeated the stable states in r²SCAN+rVV10 as single points on VASP's structures and spins, with its own PAW files and its own energies of the elements. It then searched each for a lower electronic state, with the spin free and the atoms held. The structures, the band edges, any change in a larger supercell and any hydrogen-like estimate are taken from the first calculation, so those aren't checked.", "levels_above_valence_band": {"(0/−1)": {"VASP_eV": 0.13, "dft_eV": 0.11, "difference_as_percent_of_the_gap": -1.4}, "(−1/−2)": {"VASP_eV": 0.7, "dft_eV": 0.68, "difference_as_percent_of_the_gap": -0.9}}, "formation_energy_from_the_elements_in_mid_gap": {"VASP_eV": 3.37, "dft_eV": 3.35, "difference_as_percent": -0.6}, "search_by_charge": {"0": "It found no state more than 0.05 eV lower.", "−1": "It found no state more than 0.05 eV lower.", "−2": "It found no state more than 0.05 eV lower.", "−3": "It found no state more than 0.05 eV lower."}}, "g0w0": {"method": "Our DFT code ran G₀W₀ from r²SCAN, without spin–orbit coupling, on the host's own cell, with a k-mesh of 5×5×2, and on the defect's closed shells, with the supercell's 54 sites and one k-point. A closed shell's quasiparticle gives the level with the atoms held, and our own code corrects that for the cell's size, taking its charge as a point. It also adds the change that treating the layers as dielectric slabs makes to r²SCAN+rVV10's level in that cell. VASP's energy of the relaxation that follows is added where an electron leaves, and subtracted where one arrives. A level that takes several electrons at once is the mean of its steps. These levels weren't converged in the cell's size or checked against measurements, and a d or f level can depend strongly on the functional from which G₀W₀ starts.", "host's_gap_eV": 1.58, "levels": {"(0/−1)": {"r²SCAN+rVV10's_level_as_percent_of_HSE06's_gap": 8, "G₀W₀'s_level_above_its_valence_band_eV": 0.07, "as_percent_of_its_gap": 4, "steps": [{"from_charge": 0, "to_charge": -1, "G₀W₀'s_level_with_the_atoms_held_eV": 0.28, "r²SCAN+rVV10's_relaxation_energy_eV": 0.15, "change_in_a_larger_supercell_eV": -0.07}]}, "(−1/−2)": {"r²SCAN+rVV10's_level_as_percent_of_HSE06's_gap": 44, "doubt": "Our DFT code warned of this quasiparticle, or it mixes several of r²SCAN's orbitals.", "G₀W₀'s_level_above_its_valence_band_eV": 0.74, "as_percent_of_its_gap": 47, "steps": [{"from_charge": -2, "to_charge": -1, "G₀W₀'s_level_with_the_atoms_held_eV": 0.75, "r²SCAN+rVV10's_relaxation_energy_eV": 0.06, "change_in_a_larger_supercell_eV": -0.07}]}}}}, "HSE06": {"method": {"name": "HSE06 supercell at one k-point, with the atoms relaxed from where r²SCAN+rVV10 left them after a search in PBEsol, and corrected for its size, with r²SCAN+rVV10's changes of energy in a larger supercell of 114 atoms at four k-points", "program": "Our DFT code, after the semilocal runs in VASP 6.6.1, with our own scripts for the search, the relaxations and the size correction", "known_error": "As it's run here, against 18 measured levels of s and p elements on a site (13 in Si or Ge), this method was 0.08 eV off on average, or 9% of the gap (36% at worst), and mostly too high, where guessing mid-gap is 32% off. That passed our mark. The tests of the method as it's run here weren't blind: the calculation, and our rules for which values count, were refined after results on those cases had been seen, though nothing was fitted to them."}, "values": {"host_band_gap_eV": 1.59, "stable_charges": [0, -1, -2], "further_charges_may_be_stable": true, "transition_levels": [{"charges": "0/-1", "above_valence_band_eV": null, "below_conduction_band_eV": null}, {"charges": "-1/-2", "above_valence_band_eV": 0.59, "below_conduction_band_eV": 1.0}], "capture_of_a_carrier": {"check_of_the_relaxation_energy": {"method": "r²SCAN+rVV10 in VASP, on its own structures, corrected for each cell's size", "in_the_first_supercell_at_one_k_point_eV": 0.06, "in_114_atoms_with_four_k_points_eV": 0.02}, "charge_before": -1, "captures": "electron", "zero_phonon_line_eV": 1.0, "relaxation_energy_eV": 0.06, "mean_phonon_energy_meV": null, "huang_rhys_factor": null, "classical_barrier_to_nonradiative_capture_eV": null, "emission_peak_if_radiative_eV": 0.94, "emission_width_at_300_K_eV": 0.13}}}, "DD-RSH-CAM": {"method": {"name": "DD-RSH-CAM supercell at one k-point, with the atoms relaxed from where r²SCAN+rVV10 left them after a search in PBEsol, and corrected for its size, with r²SCAN+rVV10's changes of energy in a larger supercell of 114 atoms at four k-points", "program": "Our DFT code, after the semilocal runs in VASP 6.6.1, with our own scripts for the search, the relaxations and the size correction", "known_error": "As it's run here, against 16 measured levels of s and p elements on a site (13 in Si or Ge), this method was 0.10 eV off on average, or 10% of the gap (42% at worst), and mostly too high, where guessing mid-gap is 31% off. That passed our mark. It gave no value for 2 more. The tests of the method as it's run here weren't blind: the calculation, and our rules for which values count, were refined after results on those cases had been seen, though nothing was fitted to them."}, "values": {"host_band_gap_eV": 1.62, "stable_charges": [0, -1, -2], "further_charges_may_be_stable": true, "transition_levels": [{"charges": "0/-1", "above_valence_band_eV": 0.04, "below_conduction_band_eV": 1.58}, {"charges": "-1/-2", "above_valence_band_eV": 0.62, "below_conduction_band_eV": 1.0}], "capture_of_a_carrier": {"check_of_the_relaxation_energy": {"method": "r²SCAN+rVV10 in VASP, on its own structures, corrected for each cell's size", "in_the_first_supercell_at_one_k_point_eV": 0.06, "in_114_atoms_with_four_k_points_eV": 0.02}, "charge_before": -1, "captures": "electron", "zero_phonon_line_eV": 1.0, "relaxation_energy_eV": 0.06, "mean_phonon_energy_meV": null, "huang_rhys_factor": null, "classical_barrier_to_nonradiative_capture_eV": null, "emission_peak_if_radiative_eV": 0.94, "emission_width_at_300_K_eV": 0.13}}}}, "agreement": "The functionals r²SCAN+rVV10, HSE06 and DD-RSH-CAM agree that this defect can turn negative (an acceptor level), and that it is stable at a charge of 0, −1 and −2. A level counts here however deep it is, and needn't dope the crystal. Further charges may be stable in each. Of the levels that can be compared, (−1/−2) differs most: r²SCAN+rVV10, HSE06 and DD-RSH-CAM put it 44%, 37% and 38% of the way up their gaps, and differ by 7% of the gap. Levels that aren't settled in HSE06 are left out of this comparison, and may differ more. These results aren't independent: the hybrids start from r²SCAN+rVV10's structures and spins, or from each other's, and try no other charge, and r²SCAN+rVV10 takes HSE06's band edges.", "formation_energy_from_the_elements_in_mid_gap": {"about": "The guest comes from its element at 0 K, and any atom that it replaces returns to its own, so no compound limits their chemical potentials. The Fermi level is in the middle of HSE06's gap, and each method has its own lowest charge there. The elements have r²SCAN's structures and magnetic orders in each method, but for weak moments and moves worth under 0.05 eV, and any change that r²SCAN found in a larger supercell is added in each. Unless it's noted otherwise, the r²SCAN and rev-vdW-DF2 values are VASP's, shifted by our DFT code's difference from it on single points in r²SCAN. The HSE06 value comes from the same code and supercells as its levels, with no dispersion forces. The rev-vdW-DF2 value comes from single points in VASP on r²SCAN's structures and spins, at each charge within 0.5 eV of the lowest in r²SCAN. HSE06's and rev-vdW-DF2's formation energies haven't been checked against measurements. HSE06's value rests on elemental W, and a hybrid is poorly suited to a metal with partly filled d bands.", "r²SCAN+rVV10": {"program": "VASP, shifted towards our DFT code", "charge": -2, "energy_eV": 3.35}, "HSE06": {"program": "our DFT code", "charge": -2, "energy_eV": 3.68, "by_charge_with_fermi_level_at_valence_band_top_eV": {"−1": 4.69, "−2": 5.27}}, "rev-vdW-DF2": {"program": "VASP, shifted towards our DFT code", "charge": -2, "energy_eV": 3.2}, "agreement": {"on_the_sign": "they agree", "spread_eV": 0.48, "spread_as_percent_of_the_mean_size": 14}}, "explaining_quantities": {"about": "These are for the first supercell, and the charges that came out stable, except those whose energy is only an estimate. Each functional relaxes from the last one's structure, and stops once it's predicted to gain under 8 meV more (16 in r²SCAN, after its first step), so distances may be a few hundredths of an Å off its own minimum, or still the last one's. One k-point can split bonds that should be equal, by as much as 6% for a soft centre in a narrow gap, and so a splitting of that size doesn't show a real distortion. A guest's move off its site may be false too. Orbitals are Kohn–Sham ones at the supercell's one k-point, which misses the band edges, and count from that functional's own valence-band top with no correction for the cell's charge, so they aren't transition levels. The nearest atoms needn't all be bonded.", "host_band_edges_on_r²SCAN+rVV10's_structure_with_the_mean_potentials_aligned": {"r²SCAN+rVV10": {"valence_band_top_eV": 0.0, "conduction_band_bottom_eV": 1.15}, "HSE06": {"valence_band_top_eV": -0.25, "conduction_band_bottom_eV": 1.33}}, "host_static_permittivity_in_r²SCAN_principal_values": [5.4, 13.3, 13.3], "r²SCAN+rVV10": {"moments_and_shares": "within VASP's atomic spheres", "nearest_atoms_of_the_replaced_atom_Å": {"S": [2.4, 2.4, 2.41, 2.41, 2.41, 2.41]}, "by_charge": {"0": {"nearest_atoms_Å": {"S": [2.61, 2.61, 2.62, 2.73, 2.74, 2.75], "W": [3.26, 3.26]}, "guest_off_its_site_Å": 0.28, "largest_move_of_a_host_atom_Å": 0.42, "the_cell's_moment_μB": 0, "highest_filled_orbital": {"eV": -0.38, "percent_on_the_guest": 2}, "lowest_empty_orbital": {"eV": -0.05, "percent_on_the_guest": 4}}, "-1": {"no_atom_moved_in_this_functional": true, "nearest_atoms_Å": {"S": [2.66, 2.66, 2.67, 2.67, 2.67, 2.67], "W": [3.24, 3.25, 3.26, 3.26, 3.27, 3.28]}, "guest_off_its_site_Å": 0.01, "largest_move_of_a_host_atom_Å": 0.29, "the_cell's_moment_μB": 1, "moment_on_the_guest_μB": 0.05, "highest_filled_orbital": {"eV": -0.04, "percent_on_the_guest": 5}, "lowest_empty_orbital": {"eV": 0.4, "percent_on_the_guest": 5}}, "-2": {"is_settled": false, "no_atom_moved_in_this_functional": true, "nearest_atoms_Å": {"S": [2.65, 2.65, 2.65, 2.66, 2.66, 2.66], "W": [3.23, 3.23, 3.25, 3.25, 3.26, 3.26]}, "guest_off_its_site_Å": 0.03, "largest_move_of_a_host_atom_Å": 0.29, "the_cell's_moment_μB": 0, "highest_filled_orbital": {"eV": 0.5, "percent_on_the_guest": 5}, "lowest_empty_orbital": {"eV": 0.87, "percent_on_the_guest": 6}}, "-3": {"is_settled": false, "no_atom_moved_in_this_functional": true, "nearest_atoms_Å": {"S": [2.64, 2.65, 2.65, 2.66, 2.66, 2.66], "W": [3.23, 3.23, 3.24, 3.25, 3.25, 3.25]}, "guest_off_its_site_Å": 0.03, "largest_move_of_a_host_atom_Å": 0.29, "the_cell's_moment_μB": 1, "moment_on_the_guest_μB": 0.05, "highest_filled_orbital": {"eV": 0.97, "percent_on_the_guest": 6}, "lowest_empty_orbital": {"eV": 1.19, "percent_on_the_guest": 5}}}}, "HSE06": {"moments_and_shares": "Hirshfeld's and Voronoi's, in our DFT code", "nearest_atoms_of_the_replaced_atom_Å": {"S": [2.39, 2.39, 2.4, 2.4, 2.4, 2.4]}, "by_charge": {"-1": {"no_atom_moved_in_this_functional": true, "nearest_atoms_Å": {"S": [2.65, 2.65, 2.66, 2.66, 2.66, 2.66], "W": [3.24, 3.25, 3.26, 3.26, 3.27, 3.28]}, "guest_off_its_site_Å": 0.01, "largest_move_of_a_host_atom_Å": 0.29, "the_cell's_moment_μB": 1, "moment_on_the_guest_μB": 0.07, "highest_filled_orbital": {"eV": -0.11, "percent_on_the_guest": 5}, "lowest_empty_orbital": {"eV": 0.8, "percent_on_the_guest": 6}}, "-2": {"no_atom_moved_in_this_functional": true, "nearest_atoms_Å": {"S": [2.64, 2.64, 2.65, 2.65, 2.65, 2.65], "W": [3.23, 3.23, 3.25, 3.25, 3.26, 3.26]}, "guest_off_its_site_Å": 0.03, "largest_move_of_a_host_atom_Å": 0.29, "the_cell's_moment_μB": 0, "highest_filled_orbital": {"eV": 0.49, "percent_on_the_guest": 6}, "lowest_empty_orbital": {"eV": 1.24, "percent_on_the_guest": 6}}, "-3": {"is_settled": false, "nearest_atoms_Å": {"S": [2.64, 2.64, 2.65, 2.65, 2.65, 2.65], "W": [3.23, 3.24, 3.24, 3.25, 3.25, 3.25]}, "guest_off_its_site_Å": 0.02, "largest_move_of_a_host_atom_Å": 0.28, "the_cell's_moment_μB": 1, "moment_on_the_guest_μB": 0.07, "highest_filled_orbital": {"eV": 1.06, "percent_on_the_guest": 6}, "lowest_empty_orbital": {"eV": 1.64, "percent_on_the_guest": 5}}}}, "DD-RSH-CAM": {"moments_and_shares": "Hirshfeld's and Voronoi's, in our DFT code", "nearest_atoms_of_the_replaced_atom_Å": {"S": [2.39, 2.39, 2.4, 2.4, 2.4, 2.4]}, "by_charge": {"0": {"nearest_atoms_Å": {"S": [2.62, 2.62, 2.62, 2.72, 2.74, 2.74], "W": [3.26, 3.26]}, "guest_off_its_site_Å": 0.27, "largest_move_of_a_host_atom_Å": 0.43, "the_cell's_moment_μB": 0, "highest_filled_orbital": {"eV": -0.43, "percent_on_the_guest": 2}, "lowest_empty_orbital": {"eV": 0.34, "percent_on_the_guest": 5}}, "-1": {"nearest_atoms_Å": {"S": [2.65, 2.65, 2.66, 2.66, 2.66, 2.66], "W": [3.24, 3.24, 3.26, 3.26, 3.28, 3.28]}, "guest_off_its_site_Å": 0.02, "largest_move_of_a_host_atom_Å": 0.3, "the_cell's_moment_μB": 1, "moment_on_the_guest_μB": 0.07, "highest_filled_orbital": {"eV": -0.08, "percent_on_the_guest": 5}, "lowest_empty_orbital": {"eV": 0.84, "percent_on_the_guest": 6}}, "-2": {"no_atom_moved_in_this_functional": true, "nearest_atoms_Å": {"S": [2.64, 2.64, 2.65, 2.65, 2.65, 2.65], "W": [3.23, 3.23, 3.25, 3.25, 3.26, 3.26]}, "guest_off_its_site_Å": 0.03, "largest_move_of_a_host_atom_Å": 0.29, "the_cell's_moment_μB": 0, "highest_filled_orbital": {"eV": 0.5, "percent_on_the_guest": 6}, "lowest_empty_orbital": {"eV": 1.3, "percent_on_the_guest": 6}}, "-3": {"is_settled": false, "no_atom_moved_in_this_functional": true, "nearest_atoms_Å": {"S": [2.64, 2.64, 2.65, 2.65, 2.65, 2.66], "W": [3.23, 3.23, 3.24, 3.25, 3.25, 3.25]}, "guest_off_its_site_Å": 0.03, "largest_move_of_a_host_atom_Å": 0.29, "the_cell's_moment_μB": 1, "moment_on_the_guest_μB": 0.07, "highest_filled_orbital": {"eV": 1.04, "percent_on_the_guest": 6}, "lowest_empty_orbital": {"eV": 1.67, "percent_on_the_guest": 5}}}}}, "structure": {"host": {"relaxed_in": "r²SCAN+rVV10", "relaxed_by": "our DFT code", "cell": {"a": 3.17, "c": 12.494}, "sites": [["W", "2c", "1/3", "2/3", 0.25], ["S", "4f", "1/3", "2/3", 0.6249]], "starting_structure": "a measured one from the Crystallography Open Database"}, "defect_in_r²SCAN+rVV10": {"supercell_vectors_Å": [[9.511, 0.0, 0.0], [4.756, 8.237, 0.0], [0.0, 0.0, 12.494]], "the_16_nearest_atoms_from_the_guest_by_charge_Å": {"0": [["S", -0.07, 2.2, -1.41], ["S", 1.87, -1.16, -1.41], ["S", -1.91, -1.11, -1.4], ["S", -1.74, -1.01, 1.84], ["S", 1.71, -1.05, 1.87], ["S", -0.05, 2.01, 1.87], ["W", 1.5, 2.87, 0.32], ["W", 3.24, -0.15, 0.33], ["W", -1.65, 2.84, 0.27], ["W", 1.63, -2.86, 0.27], ["W", -3.3, -0.09, 0.29], ["W", -1.71, -2.82, 0.29], ["S", 3.03, 1.74, -1.21], ["S", -3.21, 1.79, -1.24], ["S", -0.05, -3.7, -1.24], ["S", 3.06, 1.76, 1.84]], "-1": [["S", -1.82, -1.05, -1.63], ["S", -1.81, -1.05, 1.64], ["S", 1.82, -1.06, -1.64], ["S", 1.82, -1.06, 1.64], ["S", -0.01, 2.11, -1.63], ["S", -0.01, 2.11, 1.64], ["W", 3.24, -0.07, 0.0], ["W", 1.56, 2.85, 0.0], ["W", -3.26, -0.05, 0.0], ["W", -1.67, -2.8, 0.0], ["W", 1.67, -2.82, 0.0], ["W", -1.6, 2.86, 0.01], ["S", 3.14, 1.81, -1.52], ["S", 3.14, 1.81, 1.53], ["S", -3.15, 1.82, -1.53], ["S", 0.0, -3.64, -1.53]], "-2, not settled": [["S", -1.8, -1.03, 1.65], ["S", -1.8, -1.03, -1.64], ["S", 1.83, -1.02, -1.63], ["S", 1.83, -1.02, 1.63], ["S", 0.02, 2.1, -1.63], ["S", 0.02, 2.1, 1.63], ["W", -3.23, -0.01, 0.0], ["W", -1.64, -2.78, 0.0], ["W", 3.25, -0.01, 0.0], ["W", 1.7, -2.77, 0.0], ["W", 1.61, 2.83, 0.0], ["W", -1.55, 2.86, 0.0], ["S", 0.03, -3.61, -1.53], ["S", 0.03, -3.61, 1.54], ["S", -3.12, 1.85, -1.53], ["S", -3.12, 1.85, 1.54]], "-3, not settled": [["S", -1.8, -1.03, 1.64], ["S", -1.78, -1.02, -1.68], ["S", 1.83, -1.02, 1.63], ["S", 0.02, 2.1, 1.63], ["S", 1.81, -1.01, -1.67], ["S", 0.02, 2.08, -1.67], ["W", -1.64, -2.78, -0.03], ["W", -3.23, -0.02, -0.03], ["W", 1.68, -2.77, -0.03], ["W", -1.56, 2.85, -0.03], ["W", 3.25, -0.02, -0.03], ["W", 1.6, 2.83, -0.03], ["S", 0.03, -3.62, 1.51], ["S", -3.13, 1.85, 1.51], ["S", 0.02, -3.62, -1.56], ["S", -3.13, 1.85, -1.57]]}}}, "notes": {"on all the methods": ["Charges from 0 to −4 were calculated, in a supercell of 54 atoms whose images lie 9.5 Å apart. There, at one mean-value k-point, away from Γ, VASP relaxed 43 defect structures with PBEsol, and then, with r²SCAN+rVV10, the best at each charge that the defect held. A relaxation stops, often at its first step in the second functional, once it is predicted to gain under 4 meV more in the first or 8 meV in the second (16 after its first step), and that gain is counted. One that runs out of steps may have up to 50 meV left. The size correction (after Kumagai and Oba) uses a static permittivity of 5.4 to 13.3 by axis. That correction takes the crystal as uniform, and served for the search's comparisons of sites, structures and spins in PBEsol and r²SCAN+rVV10, and for relaxation energies. For the formation energies and levels it was then replaced, in each functional and supercell, by a like correction for a Gaussian charge in a stack of dielectric slabs, one for each layer, with 0.8 Å of vacuum between them and the same overall permittivities. That includes a dipole across the nearest gap between layers, whose size was matched to the far atoms' potentials. None of the tests against measurements used the slabs. Of the structures in PBEsol, 20 began from random distortions, at charges of 0, −1, −2, −3 and −4. Where PBEsol left other forms near the best there, the lowest few were relaxed in r²SCAN+rVV10 too. That stage found no clearly lower state that is counted.", "At a charge of 0, −1 and −2 the larger supercell changed the energy by far more than is usual, so the two cells may have relaxed to different structures, and the energies and levels there are less sure.", "Only the nearest neighbours are listed, so longer bonds may be left out.", "Every value leaves out spin–orbit coupling, which in r²SCAN+rVV10 narrows the host's gap by 0.05 eV (4%).", "The host was relaxed with its symmetry kept. On a coarser k-mesh that both codes took, VASP's gap with the supercell's PAW files differs from our DFT code's in HSE06 by +0.033 eV (+2.1%), and in DD-RSH-CAM by +0.042 eV (+2.6%). The conduction-band bottom is set by our DFT code's gap, so depths below it from VASP's cells would change by as much against VASP's own.", "DD-RSH-CAM's share of exact exchange comes from the electronic permittivity in r²SCAN, and wasn't made self-consistent. Fitted to the screening in the random-phase approximation on r²SCAN's bands, its inverse range is 1.40 Å⁻¹.", "The search can still miss a lower structure. In 91 settled defects of a random sample, twelve further random starting structures at each charge that they held lowered the least energy at some Fermi level by over 0.1 eV in 11, in r²SCAN's first supercell. The median of those falls was 0.4 eV (17% of the gap), and the largest 1.9 eV. Counting unstable charges too, 27 of 424 states fell by over 0.1 eV. This record's values include no such further random structures.", "To scale any error here, 0.1 eV is 6.3% of this crystal's gap in HSE06. The tests and other runs of ours that the methods' notes cite mostly used earlier builds of the programs."], "on r²SCAN+rVV10": ["Aligned by the mean electrostatic potential, HSE06's valence-band top lies 0.25 eV below r²SCAN+rVV10's, and its conduction-band bottom 0.19 eV above r²SCAN+rVV10's, whose gap is 1.15 eV with the supercell's settings. Unless it is said below, a deep level stays put while those edges move, so its depth changes by that edge's shift.", "With r²SCAN+rVV10, VASP also relaxed the states that are stable or nearly so in a larger supercell, of 114 atoms whose images lie 13.8 Å apart, and corrected them likewise. That changed their energies by −0.57 eV at 0, −0.64 eV at −1, −0.70 eV at −2, −0.63 eV at −3 and −0.67 eV at −4. In that cell they and the perfect crystal were last relaxed with four k-points in place of one, which by itself changed their energies by up to 0.05 eV. The results include those changes, while the structures and the relaxation that follows a capture are the first cell's. Any other charge takes the change of the nearest one that was repeated. Counting from the valence-band top, the first cell alone gave (0/−1) at 0.20 eV; (−1/−2) at 0.77 eV; (−2/−3) at 1.39 eV. Not all of that is settled. A still larger cell might move the formation energy by up to as much again, either way.", "At a charge of −2, it has 6 S at 2.65 Å and 2 W at 3.23 Å, where W had 6 S at 2.41 Å and 2 W at 3.17 Å. At a charge of −1, with one unpaired electron and 67% of the atoms' spin on three W, it has 6 S at 2.66 Å, where W had 6 S at 2.41 Å. At a charge of −3, with one unpaired electron and 61% of the atoms' spin on four W, it has 6 S at 2.65 Å, where W had 6 S at 2.41 Å. At a charge of 0, it has 6 S at 2.61 to 2.75 Å, where W had 6 S at 2.41 Å, and lies 0.3 Å off the site.", "At a charge of −1 the defect can capture an electron from the conduction-band bottom, which frees 0.88 eV. The atoms then move, by 1.3 amu^½ Å in mass-weighted distance, and give 0.06 eV to phonons, so the emission peaks at 0.82 eV. They relax too little within the cell for the phonons' energy to be told from noise, but by a classical estimate the band is 0.13 eV wide at half its height at 300 K. As it came, that energy is 27 meV, for a Huang–Rhys factor of 2.3, which is only for information. The two states' parabolas cross 2.6 eV up, which is the classical barrier to capture without light. Any error in HSE06's gap passes into these energies. With so little relaxation the barrier can't be told from noise either. In our tests of an earlier version of this method in GaN, emission peaks were 0.15 to 0.9 eV too low, or 4 to 26% of its gap.", "Each layer's mean position in its plane was held, since in a supercell one defect can make whole layers slide, as it couldn't in a large crystal. The spin isn't settled, since in the first supercell, with two unpaired electrons the charge of −2 lies only about 0.02 eV higher than with none. No run was made at a positive charge, since the search stops where PBEsol shows no level of the defect's own for more holes, so such a state isn't ruled out. No sure result came of the search for a distortion that traps a hole at a charge of −2, so a lower state at a charge of −1 may have been missed.", "These further numbers aren't settled. At a charge of −1 the search for a trapped hole found one that is bound by 0.29 eV, but its level reached the gap's other edge, where this method can't follow it. The distortion that traps the hole costs 0.40 eV, so that its light would peak at 0.88 eV.", "At a charge of −3 the last electron lies on the host, is repelled by the defect, and is bound by less than the conduction-band bottom moves from r²SCAN to HSE06, so that charge isn't counted. Whether a charge more negative than −2 is stable isn't known, since that turns on an energy that this method can't give.", "These numbers aren't settled, and are only for information. With the Fermi level at the valence-band top, the formation energy came out at 8.60 eV at a charge of −3 and 10.50 eV at −4. Counted from the valence-band top, the runs put the level (−2/−3) at 1.47 eV.", "The chemical potentials rest on energies at 0 K in r²SCAN+rVV10, by our DFT code, of the elements, the host and any competing phases, each relaxed within its symmetry and searched for lower magnetic states in small cells. Those phases were picked from lists of known and predicted crystals by earlier calculations and learned potentials' estimates, so one may have been missed. Unmeasured cells that seem to be only the host with a little of the guest weren't counted.", "This Sr has no valence electron left to give once the defect's charge is −2, so at 0 the further holes are on the host's atoms."], "on HSE06": ["Our DFT code then relaxed the perfect cell and seven of the defect's structures in HSE06, on the same lattice but without dispersion forces. The perfect cell's atoms moved by up to 0.01 Å, which gained 0.04 eV, and the defect's structures were given the same moves beforehand. The valence-band top and the gap of 1.59 eV are HSE06's by our DFT code for the crystal's own cell, whose atoms were relaxed likewise, but on a k-mesh and with its symmetry kept. That widened the gap by 0.01 eV.", "A charge of −3 isn't counted, since in r²SCAN the last carrier at −3 lies on the host, and is repelled by the defect.", "At each structure's end our DFT code searched for a lower electronic state, with the net spin free. The atoms were held in that search, so it can miss a state that is lower only once they have moved. For the states that count it found none more than 0.03 eV lower.", "With r²SCAN+rVV10, VASP also relaxed the states that are stable or nearly so in a larger supercell, of 114 atoms whose images lie 13.8 Å apart, and corrected them likewise. That changed their energies by −0.57 eV at 0, −0.64 eV at −1, −0.70 eV at −2, −0.63 eV at −3 and −0.67 eV at −4. In that cell they and the perfect crystal were last relaxed with four k-points in place of one, which by itself changed their energies by up to 0.05 eV. HSE06 wasn't run in that cell, and its energies at those charges are given the same changes. Any other charge takes the change of the nearest one that was repeated.", "As the Fermi level rises through the gap, the defect's charge seems to go from 0 to −1, then −2, then −3. (0/−1) isn't settled: at a charge of 0, a further hole may well be held like the one before it, but this method can't show by how much. (−1/−2) lies 0.59 eV above the valence-band top and 1.00 eV below the conduction-band bottom. (−2/−3) isn't settled, and came out 1.36 eV above the valence-band top and 0.23 eV below the conduction-band bottom. It isn't known whether the defect can turn positive.", "Counting from the valence-band top, the study from r²SCAN+rVV10's energies, in HSE06's gap of 1.58 eV on r²SCAN's structure, has (0/−1) at 0.13 eV; (−1/−2) at 0.70 eV; (−2/−3) at 1.47 eV. Not all of that study's levels are settled.", "At a charge of −2, it has 6 S at 2.65 Å, where W had 6 S at 2.40 Å. At a charge of −1, with one unpaired electron and 73% of the atoms' spin on five W, it has 6 S at 2.66 Å, where W had 6 S at 2.40 Å. At a charge of −3, with one unpaired electron and 59% of the atoms' spin on four W and one Sr, it has 6 S at 2.65 Å, where W had 6 S at 2.40 Å.", "The defect's own relaxation in HSE06 gained 0.01 eV at 0, 0.00 eV at −1, 0.00 eV at −2, 0.00 eV at −3 and 0.01 eV at −4.", "At a charge of −1 the defect can capture an electron from the conduction-band bottom, which frees 1.00 eV. The atoms then move, by 1.3 amu^½ Å in mass-weighted distance, and give 0.06 eV to phonons, so the emission peaks at 0.94 eV. They relax too little within the cell for the phonons' energy to be told from noise, but by a classical estimate the band is 0.13 eV wide at half its height at 300 K. As it came, that energy is 27 meV, for a Huang–Rhys factor of 2.3, which is only for information. The two states' parabolas cross 3.6 eV up, which is the classical barrier to capture without light. Any error in HSE06's gap passes into these energies. With so little relaxation the barrier can't be told from noise either. This hybrid's light, as it's calculated here, wasn't checked against measurement.", "Each layer's mean position in its plane was held, since in a supercell one defect can make whole layers slide, as it couldn't in a large crystal. That near the conduction-band bottom, and at so high a charge, (−2/−3) may not lie in the gap at all, given the error of the correction for the cell's size. No sure result came of the search for a distortion that traps a hole at a charge of −2, so a lower state at a charge of −1 may have been missed.", "These further numbers aren't settled. By HSE06's own states, at 0, −1, −2, −3 and −4, (0/−1) lies 0.02 eV inside the valence band."], "on DD-RSH-CAM": ["Our DFT code then relaxed the perfect cell and seven of the defect's structures in DD-RSH-CAM, on the same lattice but without dispersion forces. The perfect cell's atoms moved by up to 0.01 Å, which gained 0.03 eV, and the defect's structures were given the same moves beforehand. The valence-band top and the gap of 1.62 eV are DD-RSH-CAM's by our DFT code for the crystal's own cell, whose atoms were relaxed likewise, but on a k-mesh and with its symmetry kept. That widened the gap by 0.01 eV. DD-RSH-CAM's share of exact exchange falls from 100% at short range to 9% at long range, which is the inverse of the crystal's electronic permittivity, and is half way between at 0.3 Å. Where a band edge is made of d levels whose shell isn't full, DD-RSH-CAM's gap can be far too wide: by 1 to 3 eV in the monoxides from MnO to NiO (Liu et al., 2020, J. Phys.: Condens. Matter 32, 015502). In our tests it is 0.7 eV too wide in TiO₂, whose shell is empty, and in LiCoO₂, whose cobalt has no moment, it is 6.5 eV where HSE06 gives 4.2.", "A charge of −3 isn't counted, since in r²SCAN the last carrier at −3 lies on the host, and is repelled by the defect.", "At each structure's end our DFT code searched for a lower electronic state, with the net spin free. The atoms were held in that search, so it can miss a state that is lower only once they have moved. For the states that count it found none more than 0.03 eV lower.", "With r²SCAN+rVV10, VASP also relaxed the states that are stable or nearly so in a larger supercell, of 114 atoms whose images lie 13.8 Å apart, and corrected them likewise. That changed their energies by −0.57 eV at 0, −0.64 eV at −1, −0.70 eV at −2, −0.63 eV at −3 and −0.67 eV at −4. In that cell they and the perfect crystal were last relaxed with four k-points in place of one, which by itself changed their energies by up to 0.05 eV. DD-RSH-CAM wasn't run in that cell, and its energies at those charges are given the same changes. Any other charge takes the change of the nearest one that was repeated.", "As the Fermi level rises through the gap, the defect's charge seems to go from 0 to −1, then −2, then −3. (0/−1) lies 0.04 eV above the valence-band top and 1.58 eV below the conduction-band bottom. (−1/−2) lies 0.62 eV above the valence-band top and 1.00 eV below the conduction-band bottom. (−2/−3) isn't settled, and came out 1.40 eV above the valence-band top and 0.21 eV below the conduction-band bottom. No positive state was found to be stable in the gap.", "Counting from the valence-band top, the study from r²SCAN+rVV10's energies, in HSE06's gap of 1.6 eV, has (0/−1) at 0.13 eV; (−1/−2) at 0.70 eV; (−2/−3) at 1.47 eV. That puts (0/−1) 1.45 eV, (−1/−2) 0.88 eV and (−2/−3) 0.11 eV below HSE06's conduction-band bottom. Not all of that study's levels are settled.", "At a charge of −2, it has 6 S at 2.65 Å, where W had 6 S at 2.40 Å. At a charge of −1, with one unpaired electron and 73% of the atoms' spin on five W, it has 6 S at 2.66 Å, where W had 6 S at 2.40 Å. At a charge of −3, with one unpaired electron and 56% of the atoms' spin on four W and one Sr, it has 6 S at 2.65 Å, where W had 6 S at 2.40 Å. At a charge of 0, it has 6 S at 2.62 to 2.74 Å, where W had 6 S at 2.40 Å, and lies 0.3 Å off the site.", "The defect's own relaxation in DD-RSH-CAM gained 0.01 eV at 0, 0.00 eV at −1, 0.00 eV at −2, 0.00 eV at −3 and 0.01 eV at −4.", "At a charge of −1 the defect can capture an electron from the conduction-band bottom, which frees 1.00 eV. The atoms then move, by 1.3 amu^½ Å in mass-weighted distance, and give 0.06 eV to phonons, so the emission peaks at 0.94 eV. They relax too little within the cell for the phonons' energy to be told from noise, but by a classical estimate the band is 0.13 eV wide at half its height at 300 K. As it came, that energy is 24 meV, for a Huang–Rhys factor of 2.3, which is only for information. The two states' parabolas cross 3.9 eV up, which is the classical barrier to capture without light. Any error in DD-RSH-CAM's gap passes into these energies. With so little relaxation the barrier can't be told from noise either. This hybrid's light, as it's calculated here, wasn't checked against measurement.", "Each layer's mean position in its plane was held, since in a supercell one defect can make whole layers slide, as it couldn't in a large crystal. No run was made at a positive charge, since the search stops where PBEsol shows no level of the defect's own for more holes, so such a state isn't ruled out. That near the conduction-band bottom, and at so high a charge, (−2/−3) may not lie in the gap at all, given the error of the correction for the cell's size. No sure result came of the search for a distortion that traps a hole at a charge of −2, so a lower state at a charge of −1 may have been missed.", "This Sr has no valence electron left to give once the defect's charge is −2, so at 0 the further holes are on the host's atoms."]}, "run_times": ["HSE06 single point, with a search for lower states, in our DFT code (54 atoms): 169 s on 8 vCPUs (AMD EPYC).", "HSE06 relaxation, with a search for lower states, in our DFT code (54 atoms): 97 s on 8 vCPUs (AMD EPYC).", "HSE06 band edges of the host in our DFT code (6 atoms): 5 s on 16 vCPUs (AMD EPYC).", "HSE06 relaxation of the host's own cell in our DFT code (6 atoms): 15 s on 8 vCPUs (AMD EPYC).", "HSE06 band edges of the host in our DFT code (6 atoms): 19 s on 8 vCPUs (AMD EPYC).", "HSE06 relaxation, with a search for lower states, in our DFT code, 7 runs (54 atoms): 16 to 45 s each on one H200.", "DD-RSH-CAM single point, with a search for lower states, in our DFT code (54 atoms): 373 s on 8 vCPUs (AMD EPYC).", "DD-RSH-CAM relaxation, with a search for lower states, in our DFT code (54 atoms): 121 s on 8 vCPUs (AMD EPYC).", "DD-RSH-CAM band edges of the host in our DFT code (6 atoms): 8 s on 16 vCPUs (AMD EPYC).", "DD-RSH-CAM relaxation of the host's own cell in our DFT code (6 atoms): 13 s on 8 vCPUs (AMD EPYC).", "DD-RSH-CAM band edges of the host in our DFT code (6 atoms): 12 s on 8 vCPUs (AMD EPYC).", "DD-RSH-CAM relaxation, with a search for lower states, in our DFT code, 7 runs (54 atoms): 22 to 55 s each on one H200.", "HSE06 single point, with a search for lower states, in our DFT code (54 atoms): 20 s on one H100.", "DD-RSH-CAM single point, with a search for lower states, in our DFT code (54 atoms): 13 s on one H100.", "HSE06 single point of a reference in our DFT code, 2 runs (1 atoms): 14 to 19 s each on 8 vCPUs (AMD EPYC, Intel Xeon).", "r²SCAN+rVV10 single point, with a search for lower states, in our DFT code, 5 runs (54 atoms): 24 to 255 s each on 8 vCPUs (AMD EPYC, Intel Xeon).", "r²SCAN+rVV10 single point of a reference in our DFT code, 2 runs (1 atoms): 5 s each on 8 vCPUs (Intel Xeon).", "G₀W₀ of the host in our DFT code (6 atoms): 26 s on 16 vCPUs (Intel Xeon).", "G₀W₀ of a doped supercell in our DFT code, 2 runs (54 atoms): 39 to 154 s each on 16 vCPUs (AMD EPYC, Intel Xeon)."]}